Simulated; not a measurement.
{"formula": "Ag2FeF5", "space_group": "Immm", "property": "dielectric response", "method": {"name": "r²SCAN+U (U = 2.5 eV on Fe) finite displacements for the vibrations and the Born charges, by forces and Berry phases, and HSE06 perturbation theory for the electronic permittivity, at 0 K, in its magnetic order and averaged over that order's domains", "program": "dft", "known_error": "In our tests of this method on magnetic insulators in which HSE06 gave a value, most of them with a U, the electronic permittivity was typically 5% from the measured one (12 crystals, whose mean errors reached 10%), and the static one typically 7% (15, many measured at room temperature, whose mean errors reached 21%)."}, "notes": ["Perturbation theory here doesn't take r²SCAN with spin, so the electronic permittivity is HSE06's, on the same structure.", "The indices and the reflectance, at normal incidence, hold well below the gap and above the vibrations, and the polarisability is by Clausius and Mossotti's relation. A single permittivity is a mean over directions, and the single index and the reflectance follow from the mean electronic permittivity. The principal indices are listed lowest first, and the birefringence is their spread.", "Tensors have x along a and y in the plane of a and b, and a Born tensor is that of the atom at its site's listed position, with a row for each direction of the field. An element's sites are numbered in the structure's order.", "The listed frequencies are harmonic, at Γ and transverse, with each degenerate set given once. Stability away from Γ wasn't calculated.", "The remaining notes are on the crystal's structure and ground state.", "In our tests on five chlorides and bromides, the gap in r²SCAN with a U was up to 1.5 eV too narrow. We have tested no fluoride, whose gap may be several eV too narrow.", "r²SCAN+U can choose the wrong magnetic order, or give one to a crystal that really has none."], "caution": "Some of these results are doubtful; see the notes after them.", "values": {"static_permittivity": 8.41, "electronic_permittivity": 2.82, "ionic_permittivity": 5.58, "refractive_index": 1.68, "principal_refractive_indices": [1.664, 1.686, 1.69], "birefringence": 0.026, "reflectance_below_the_gap": 0.064, "electronic_polarisability_Å3_per_formula_unit": 9.92, "static_permittivity_tensor": [[7.09, 0, 0], [0, 9.05, 0], [0, 0, 9.08]], "electronic_permittivity_tensor": [[2.77, 0, 0], [0, 2.84, 0], [0, 0, 2.86]], "born_charges_e": [{"site": "Ag", "mean": 1.4, "tensor": [[1.53, 0, 0], [0, 1.45, 0], [0, 0, 1.21]]}, {"site": "Fe", "mean": 3.56, "tensor": [[3.55, 0, 0], [0, 3.8, 0], [0, 0, 3.33]]}, {"site": "F1", "mean": -1.32, "tensor": [[-2.44, 0, 0], [0, -0.91, 0], [0, 0, -0.62]]}, {"site": "F2", "mean": -1.26, "tensor": [[-1.04, 0, 0], [0, -1.45, -0.4], [0, -0.19, -1.29]]}], "infrared_active_frequencies_cm-1": [93, 106, 126, 167, 182, 235, 237, 264, 449, 472, 507], "permittivity_that_each_adds": [1.35, 1.04, 0.02, 0.32, 0.14, 1.22, 0.29, 0.36, 0.42, 0.22, 0.21], "other_optical_frequencies_cm-1": [75, 84, 91, 115, 135, 175, 244, 267, 370, 493], "highest_polar_longitudinal_frequency_cm-1": 579}, "structure": {"cell": {"a": 3.91, "b": 5.593, "c": 10.06}, "sites": [["Ag", "4i", 0, 0, 0.3527], ["Fe", "2a", 0, 0, 0], ["F", "2b", 0, 0.5, 0.5], ["F", "8l", 0, 0.2433, 0.1355]], "relaxed_in": "r²SCAN+U (U = 2.5 eV on Fe)", "starting_structure": "a calculated one from the Alexandria database"}, "ground_state": {"method": "r²SCAN+U", "program": "dft", "energy_above_hull_meV_per_atom": 0, "magnetic_order": "antiferromagnetic"}, "notes_on_the_results": {"notes": ["Those differ slightly, which adds to the error of any difference between the runs, and can by itself fail a check.", "Of the 5.58 that the ions add to the mean permittivity, 1.35 comes from the vibration at 93 cm⁻¹ (kinetic energy 48% F, 38% Ag and 15% Fe), 1.22 from that at 235 cm⁻¹ (73% F and 19% Fe) and 1.04 from that at 106 cm⁻¹ (57% F, 30% Ag and 13% Fe). The polar vibrations' mean frequency, weighted by what each adds and taken over inverse squares, is 136 cm⁻¹.", "The lowest optical vibration's kinetic energy is 92% Ag, and the highest one's 87% F and 13% Fe.", "The structure's symmetry forbids piezoelectricity.", "For comparison, the crystal was relaxed again and calculated wholly in PBEsol, with a U of 3.5 eV on Fe. Its volume there is 1.1% smaller. Its gap on the k-mesh is then 1.30 eV. That gives a mean electronic permittivity of 3.80 and a static one of 10.6, with the lowest vibration at 72 cm⁻¹. That relaxation, and any run in PBEsol with phonons or Berry phases, count in this record's times, but not in its values.", "The remaining notes are on the crystal's structure and ground state.", "The crystal's relaxation began in space group C2/c with 16 atoms in the primitive cell, and ended within 0.03 Å of the higher symmetry of space group Immm."]}, "run_times": {"this_property": ["r²SCAN+U finite-difference Γ-point phonons with their ground state (16 atoms, 80 k-points, spin-polarised): 13 min on 16 vCPUs (AMD EPYC).", "r²SCAN+U single point with Berry-phase polarisation, 4 runs (16 atoms, 5×5×5 k-mesh, spin-polarised): 82 s to 2.0 min each on 16 vCPUs, summing to 7.3 min.", "r²SCAN+U single point with Berry-phase polarisation, 21 runs (16 atoms, 5×5×5 k-mesh, spin-polarised): 20 to 34 s each on 16 vCPUs, summing to 9.2 min.", "HSE06 single point (16 atoms, 3×3×3 k-mesh, spin-polarised): 24 s on 16 vCPUs (AMD EPYC).", "HSE06 DFPT permittivity and Born charges with their ground state (16 atoms, 3×3×3 k-mesh, spin-polarised): 9.8 min on 32 vCPUs (AMD EPYC).", "PBEsol+U single point, 2 runs (spin-polarised): 11 s (32 atoms, 24 k-points) and 15 s (16 atoms, 180 k-points) on 16 vCPUs (AMD EPYC).", "PBEsol+U relaxation, 2 runs (32 atoms, spin-polarised): 21 s (90 k-points, 2 steps) and 25 s (24 k-points, 7 steps) on 16 vCPUs (AMD EPYC).", "PBEsol+U single point with band energies, 3 runs (16 atoms, 180 k-points, spin-polarised): from 14 s (bands at 15 k-points) to 17 s (bands at 189 k-points) on 16 vCPUs (AMD EPYC), summing to 46 s.", "PBEsol+U DFPT Γ-point phonons, permittivity and Born charges with their ground state (16 atoms, 100 k-points, 144-point k-mesh for the field's response in a reduced basis, spin-polarised): 44 min on 16 vCPUs (AMD EPYC).", "Together these used 25 vCPU-hours."]}}